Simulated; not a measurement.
{"material": "amorphous Ge₀.₆Ga₀.₄O₁.₈ on 4H-SiC", "family": "amorphous insulators on GaN and silicon carbide", "design": {"channel": "4H-SiC", "host": "Ge", "guest": "Ga", "share": 0.4, "nitrogen": 0}, "what": "one cell of amorphous Ge₀.₆Ga₀.₄O₁.₈", "formula": "Ga16Ge24O72", "method": "Quenched from the melt with the learned potential PET-MAD, which also gave the vibrations, and relaxed with its cell in r²SCAN (our DFT code). The gap with vibrations is from one snapshot, so its difference from the gap at rest is noisy. A gap is at Γ. It passes over one filled level for every 20 anions, and up to as many empty ones that are spread over fewer than ten atoms. The optical permittivity is from r²SCAN in VASP.", "check_against_measurements": {"summary": "Barriers for holes were compared with 18 photoemission values from three groups, mostly of simple oxides on GaN. A change of insulator within one group's values was 0.63 eV off, against 1.03 eV for predicting no change, but among the metal oxides alone it was hardly better than predicting no change. Barriers for electrons failed the same check (1.6 eV off, no better than no change), and oxynitrides, the interface's own dipole and the other properties are unchecked.", "properties": {"barrier for holes": {"bar": "missed, with an error in a change of 0.63 eV, where 0.5 was allowed and predicting no change gives 1.03", "least_change_taken_as_resolved": "0.65 eV"}}, "failed": {"barrier for electrons": "an error in a change of 1.63 eV, against a bar of 0.50 and 1.60 for predicting no change"}}, "known_limit": "Against 12 measured cases on GaN and SiC, ten of this method's conduction edges were within about 0.8 eV, as often high as low. MgO's was about 3 eV too low, and that of an oxide of Al and Ti 1.5 eV too high. So a change in the barrier for electrons between insulators was no better than predicting none.", "caveats": ["By our own rule, a cell is partly crystallised if its cations' strongest Bragg peak is over half a perfect crystal's. Glassy ones have 0.15 to 0.4 of it, and some lie between.", "The hybrid's gaps of these glasses can miss those of real films by about 2 eV either way. Silica's is 9.9 eV against a measured 8.9 (Afanas'ev and Stesmans, 2000), and MgO's barriers on GaN are 2.3 eV for holes and 0.1 for electrons, against a measured 1.2 and 2.8 (Supardan and colleagues, 2019)."], "quench_ps": 15.3, "partly_crystallised": false, "density_g_cm3": 4.059, "optical_permittivity_zz": 2.812, "gap_ev": {"r2scan": 3.121, "hse06": 4.311, "dielectric_dependent_pbe0": 6.162, "dielectric_dependent_pbe0_with_vibrations": 5.735}, "cations": {"Ga": {"anions_around": 4.312, "median_bond_angstrom": 1.876}, "Ge": {"anions_around": 4.083, "median_bond_angstrom": 1.749}}, "largest_force_left_ev_angstrom": 0.049, "structure_from_learned_potential": {"lattice_angstrom": [[11.819, 0.0, 0.0], [0.0, 11.819, 0.0], [0.0, 0.0, 11.819]], "sites_fractional": [["O", 0.9365, 0.5476, 0.3194], ["O", 0.8372, 0.4388, 0.9131], ["O", 0.838, 0.3586, 0.3831], ["O", 0.5441, 0.9026, 0.9913], ["Ge", 0.4828, 0.1991, 0.7652], ["Ge", 0.8027, 0.0514, 0.2304], ["Ga", 0.8455, 0.7182, 0.587], ["Ge", 0.8453, 0.4981, 0.4219], ["O", 0.7039, 0.5503, 0.4363], ["O", 0.9886, 0.8057, 0.6033], ["O", 0.2806, 0.4777, 0.3576], ["Ge", 0.7836, 0.7207, 0.1085], ["O", 0.3031, 0.9178, 0.9181], ["O", 0.0935, 0.9854, 0.458], ["O", 0.1128, 0.2279, 0.3936], ["Ge", 0.5349, 0.1171, 0.5094], ["Ga", 0.1869, 0.8868, 0.3933], ["O", 0.311, 0.9828, 0.662], ["O", 0.9526, 0.9406, 0.785], ["Ga", 0.1456, 0.8167, 0.1271], ["O", 0.9285, 0.0956, 0.9731], ["Ga", 0.1373, 0.5825, 0.0781], ["O", 0.4162, 0.0981, 0.8599], ["Ge", 0.3578, 0.4506, 0.4826], ["O", 0.0487, 0.9039, 0.0511], ["O", 0.1959, 0.4566, 0.1364], ["Ge", 0.1424, 0.3115, 0.5137], ["O", 0.037, 0.3014, 0.9561], ["O", 0.3381, 0.697, 0.7955], ["O", 0.9925, 0.4114, 0.7597], ["O", 0.914, 0.6598, 0.7376], ["O", 0.8856, 0.5643, 0.5528], ["O", 0.3156, 0.2652, 0.2475], ["Ga", 0.7328, 0.2083, 0.6866], ["O", 0.2391, 0.8091, 0.537], ["O", 0.1336, 0.7941, 0.8048], ["O", 0.8525, 0.7456, 0.4254], ["O", 0.2773, 0.296, 0.9666], ["O", 0.078, 0.1956, 0.6024], ["Ge", 0.1552, 0.2128, 0.9547], ["Ge", 0.6812, 0.2829, 0.2017], ["Ge", 0.5873, 0.4924, 0.3677], ["O", 0.283, 0.3353, 0.5429], ["Ge", 0.3253, 0.3969, 0.8692], ["O", 0.6122, 0.4416, 0.9927], ["O", 0.2238, 0.7194, 0.0235], ["O", 0.4007, 0.045, 0.1492], ["O", 0.2286, 0.4648, 0.7833], ["Ge", 0.0402, 0.1172, 0.4664], ["O", 0.5609, 0.224, 0.1452], ["Ge", 0.0169, 0.0442, 0.0786], ["Ga", 0.2803, 0.5874, 0.7025], ["Ge", 0.8736, 0.044, 0.8461], ["O", 0.8713, 0.7786, 0.2186], ["O", 0.7149, 0.7936, 0.6296], ["O", 0.1667, 0.1296, 0.8322], ["O", 0.4968, 0.4066, 0.4479], ["Ge", 0.4912, 0.5048, 0.0484], ["Ga", 0.7989, 0.2315, 0.454], ["O", 0.0459, 0.5517, 0.9591], ["Ge", 0.754, 0.4504, 0.0324], ["Ge", 0.5985, 0.8297, 0.5501], ["O", 0.8201, 0.3081, 0.6046], ["Ga", 0.9854, 0.7949, 0.7714], ["O", 0.3427, 0.9396, 0.4146], ["O", 0.4937, 0.1274, 0.3708], ["O", 0.8965, 0.1145, 0.4662], ["Ge", 0.253, 0.7748, 0.8849], ["O", 0.7472, 0.1808, 0.2924], ["O", 0.0388, 0.4059, 0.5555], ["O", 0.7334, 0.0078, 0.8589], ["Ge", 0.755, 0.8142, 0.3371], ["Ga", 0.2781, 0.0292, 0.8021], ["O", 0.7851, 0.3257, 0.1062], ["O", 0.1331, 0.6142, 0.6262], ["Ga", 0.9599, 0.2817, 0.6699], ["O", 0.6711, 0.7559, 0.212], ["O", 0.1414, 0.1263, 0.074], ["O", 0.3655, 0.5583, 0.5792], ["Ge", 0.1092, 0.7409, 0.5516], ["Ga", 0.4418, 0.1818, 0.2307], ["Ge", 0.5275, 0.703, 0.2144], ["Ga", 0.9964, 0.5342, 0.6605], ["Ga", 0.431, 0.9968, 0.9946], ["Ga", 0.6916, 0.9359, 0.9877], ["O", 0.4353, 0.4472, 0.1711], ["O", 0.6461, 0.4153, 0.258], ["O", 0.7932, 0.5749, 0.1053], ["O", 0.7751, 0.8005, 0.9904], ["Ga", 0.9775, 0.6919, 0.3065], ["O", 0.4266, 0.3328, 0.7842], ["O", 0.4543, 0.1745, 0.6203], ["Ge", 0.9846, 0.4293, 0.9091], ["O", 0.5311, 0.9715, 0.5537], ["O", 0.6744, 0.1658, 0.5376], ["O", 0.8728, 0.1649, 0.7527], ["O", 0.7266, 0.0227, 0.1122], ["Ga", 0.372, 0.9353, 0.2566], ["O", 0.6211, 0.8044, 0.4074], ["O", 0.0801, 0.686, 0.1814], ["O", 0.3879, 0.5074, 0.9451], ["O", 0.2155, 0.8989, 0.2395], ["Ge", 0.3699, 0.895, 0.5623], ["O", 0.7706, 0.9599, 0.3409], ["O", 0.6255, 0.211, 0.7902], ["Ge", 0.3016, 0.409, 0.2251], ["O", 0.5066, 0.6088, 0.325], ["O", 0.094, 0.7477, 0.401], ["O", 0.9499, 0.0637, 0.2108], ["O", 0.4627, 0.7802, 0.5873], ["O", 0.4256, 0.8025, 0.2135], ["O", 0.5337, 0.6425, 0.0801]]}, "structure_after_r2scan": {"lattice_angstrom": [[12.007, 0.06, -0.074], [0.06, 11.852, -0.143], [-0.074, -0.143, 11.532]], "sites_fractional": [["O", 0.9331, 0.5499, 0.3152], ["O", 0.839, 0.4344, 0.9075], ["O", 0.8398, 0.3587, 0.3824], ["O", 0.5467, 0.8976, 0.9875], ["Ge", 0.4824, 0.1946, 0.7668], ["Ge", 0.8042, 0.0466, 0.2357], ["Ga", 0.8467, 0.7185, 0.594], ["Ge", 0.8439, 0.4997, 0.4175], ["O", 0.7032, 0.5504, 0.4304], ["O", 0.9884, 0.811, 0.6081], ["O", 0.2879, 0.4827, 0.3511], ["Ge", 0.781, 0.7137, 0.105], ["O", 0.3066, 0.9177, 0.9234], ["O", 0.1006, 0.9951, 0.4676], ["O", 0.1096, 0.2299, 0.3882], ["Ge", 0.5389, 0.1117, 0.5079], ["Ga", 0.187, 0.8907, 0.3986], ["O", 0.3188, 0.9849, 0.6664], ["O", 0.9561, 0.9427, 0.8011], ["Ga", 0.141, 0.8201, 0.1295], ["O", 0.9224, 0.1041, 0.9835], ["Ga", 0.1379, 0.5866, 0.0781], ["O", 0.4174, 0.0973, 0.8642], ["Ge", 0.3587, 0.448, 0.48], ["O", 0.0483, 0.9108, 0.0526], ["O", 0.2014, 0.4606, 0.1283], ["Ge", 0.1393, 0.3222, 0.5077], ["O", 0.0359, 0.3027, 0.9475], ["O", 0.3365, 0.6956, 0.7973], ["O", 0.9939, 0.412, 0.7516], ["O", 0.9211, 0.6627, 0.7417], ["O", 0.8791, 0.5636, 0.5556], ["O", 0.3195, 0.2671, 0.2429], ["Ga", 0.7285, 0.2096, 0.6884], ["O", 0.239, 0.8114, 0.5417], ["O", 0.1379, 0.8053, 0.8034], ["O", 0.8527, 0.7459, 0.429], ["O", 0.2742, 0.296, 0.969], ["O", 0.0727, 0.2128, 0.6016], ["Ge", 0.153, 0.215, 0.9591], ["Ge", 0.6782, 0.2757, 0.1945], ["Ge", 0.5862, 0.4903, 0.3649], ["O", 0.2813, 0.3341, 0.5341], ["Ge", 0.3209, 0.393, 0.8683], ["O", 0.6124, 0.4388, 0.9815], ["O", 0.2204, 0.7221, 0.0251], ["O", 0.3983, 0.0423, 0.1492], ["O", 0.2249, 0.4617, 0.781], ["Ge", 0.0396, 0.1239, 0.4633], ["O", 0.5602, 0.213, 0.1382], ["Ge", 0.0151, 0.0504, 0.0855], ["Ga", 0.2775, 0.5843, 0.7037], ["Ge", 0.8694, 0.0444, 0.8547], ["O", 0.8678, 0.7761, 0.217], ["O", 0.7162, 0.792, 0.6362], ["O", 0.1657, 0.1254, 0.8368], ["O", 0.4976, 0.4062, 0.446], ["Ge", 0.4937, 0.5026, 0.0413], ["Ga", 0.7983, 0.2344, 0.4537], ["O", 0.0433, 0.555, 0.9579], ["Ge", 0.7518, 0.444, 0.0259], ["Ge", 0.6013, 0.8296, 0.5546], ["O", 0.8184, 0.3079, 0.6102], ["Ga", 0.9894, 0.7981, 0.778], ["O", 0.3438, 0.9395, 0.4204], ["O", 0.4933, 0.117, 0.3664], ["O", 0.898, 0.1189, 0.467], ["Ge", 0.2539, 0.7774, 0.8867], ["O", 0.7451, 0.1787, 0.2916], ["O", 0.0499, 0.4322, 0.5303], ["O", 0.7329, 0.0034, 0.858], ["Ge", 0.7549, 0.8125, 0.3385], ["Ga", 0.2788, 0.0287, 0.8084], ["O", 0.7789, 0.3174, 0.0971], ["O", 0.1337, 0.6213, 0.6311], ["Ga", 0.952, 0.2727, 0.6827], ["O", 0.6711, 0.753, 0.2095], ["O", 0.1345, 0.1358, 0.0835], ["O", 0.365, 0.556, 0.581], ["Ge", 0.1095, 0.7475, 0.5577], ["Ga", 0.4424, 0.1801, 0.2277], ["Ge", 0.5292, 0.7036, 0.2144], ["Ga", 0.0007, 0.5343, 0.6518], ["Ga", 0.4362, 0.9932, 0.9958], ["Ga", 0.6922, 0.9258, 0.9843], ["O", 0.4401, 0.4404, 0.163], ["O", 0.6436, 0.4082, 0.2538], ["O", 0.7887, 0.5679, 0.1046], ["O", 0.7729, 0.7892, 0.9826], ["Ga", 0.975, 0.6938, 0.3092], ["O", 0.4213, 0.3263, 0.7841], ["O", 0.4566, 0.1734, 0.6168], ["Ge", 0.9846, 0.4326, 0.9052], ["O", 0.5405, 0.9712, 0.5598], ["O", 0.6744, 0.1674, 0.5349], ["O", 0.8664, 0.1619, 0.7577], ["O", 0.7331, 0.0111, 0.1128], ["Ga", 0.3722, 0.9359, 0.2601], ["O", 0.6231, 0.8024, 0.4081], ["O", 0.0765, 0.6903, 0.1819], ["O", 0.3872, 0.506, 0.9394], ["O", 0.2175, 0.8997, 0.2426], ["Ge", 0.3709, 0.8905, 0.5665], ["O", 0.7706, 0.9582, 0.3476], ["O", 0.6232, 0.209, 0.7942], ["Ge", 0.307, 0.4101, 0.2167], ["O", 0.5067, 0.6072, 0.3221], ["O", 0.0908, 0.7548, 0.4038], ["O", 0.9498, 0.0628, 0.2222], ["O", 0.4671, 0.7801, 0.5889], ["O", 0.4301, 0.8052, 0.2122], ["O", 0.5333, 0.6401, 0.0762]]}, "run_times": ["r²SCAN and HSE06 on the channel's crystal in our DFT code (8 atoms): 8 s on 16 vCPUs (Intel Xeon).", "melt, quench and vibrations of the glass with PET-MAD, 6 runs (112 atoms): 1,883 to 3,172 s each on 4 vCPUs (AMD EPYC).", "r²SCAN relaxation of the glass in our DFT code, 6 runs (112 atoms): 170 to 503 s each on 16 vCPUs (AMD EPYC, Intel Xeon).", "levels of the glass in our DFT code, once with HSE06 and twice with dielectric-dependent PBE0, 6 runs (112 atoms): 434 to 572 s each on 16 vCPUs (AMD EPYC).", "melt and quench of the insulator on the channel with PET-MAD, 10 runs (292 atoms): 1,064 to 2,584 s each on 16 vCPUs (AMD EPYC).", "r²SCAN relaxation of the stack in our DFT code, 10 runs (388 atoms): 235 to 606 s each on 16 vCPUs (AMD EPYC, Intel Xeon)."]}